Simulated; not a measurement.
{"formula": "Cs4PuS4", "space_group": "I-42m", "property": "refractive index and optical absorption", "method": {"name": "r²SCAN+rVV10 by independent particles, moved to HSE06's gap, without excitons, local fields, phonons or spin–orbit coupling", "program": "dft", "known_error": "We have no test on magnets, and in our tests on 54 other crystals with direct gaps over 1.2 eV, it missed the refractive index measured below the gap by 3% on average."}, "notes": ["In a magnet one shift for all transitions is crude, and those within an ion's own shell, which colour many such crystals, are missing. With Pu, spin–orbit coupling could lower the edge by anything from almost nothing to about 1.2 eV, and no value from this spectrum is corrected for that. If p, d or f levels of Pu form a band edge, spin–orbit coupling mixes them, which can brighten a weak or forbidden transition, though not one that parity forbids. r²SCAN+rVV10 misplaces the f levels of Pu, so the transitions from or to them are unreliable.", "Spin–orbit coupling, which is left out, splits a partly filled f shell, and may change the gap and this spectrum markedly.", "The onsets share the error of HSE06's gap. We have no test on such magnets, and in our tests on four magnetic dioxides of actinides HSE06 missed the measured gap by 0.3 eV on average.", "The remaining notes are on the crystal's structure and ground state.", "A partly filled 5f shell has several states in r²SCAN, and a calculation can end in one that is up to 0.1 eV per atom above the lowest, with another gap and another ranking of the magnetic orders.", "r²SCAN puts the filled 5f levels of plutonium too high and the empty ones too low, so the real gap may be much wider than r²SCAN's.", "With spin–orbit coupling a gap in r²SCAN+rVV10 is usually too narrow, so it needn't be nearer the real one than the gap without.", "r²SCAN+rVV10 can choose the wrong magnetic order, or give one to a crystal that really has none."], "caution": "Some of these results are doubtful; see the notes after them.", "structure": {"cell": {"a": 7.091, "c": 14.06}, "sites": [["Cs", "8i", 0.1948, 0.1948, 0.3554], ["Pu", "2a", 0, 0, 0], ["S", "8i", 0.2047, 0.2047, 0.1074]], "relaxed_in": "r²SCAN+rVV10", "starting_structure": "a calculated one from the Alexandria database"}, "values": {"refractive_index_at_long_wavelengths": 1.97, "electronic_permittivity": 3.89, "refractive_index_at_589_nm": 2.18, "refractive_index_at_589_nm_by_polarisation": {"across c": 2.16, "along c": 2.21}, "birefringence_at_long_wavelengths": 0.023, "birefringence_at_589_nm": 0.056, "abbe_number": null, "onset_of_direct_absorption_at_1_per_μm_eV": 2.38, "onset_above_band_gap_eV": 0.02, "onset_of_direct_absorption_at_10_per_μm_eV": 2.42, "direct_absorption_at_589_nm_per_μm": 0, "efficiency_of_an_ideal_solar_cell_0.5_μm_thick_by_direct_absorption_percent": 13.9}, "ground_state": {"method": "r²SCAN+rVV10", "program": "dft", "energy_above_hull_meV_per_atom": 65, "magnetic_order": "antiferromagnetic", "kind_of_order_is_decided_in_this_method": false}, "notes_on_the_results": {"notes": ["Every transition is moved up by 0.87 eV, which makes the least direct gap 2.38 eV, as in HSE06. That is also its band gap, to within 0.02 eV.", "The transition across r²SCAN+rVV10's least direct gap is weak: its Kane energy 2|p|²/m is 0.08 eV, as a mean over polarisations (0.06 across c and 0.11 along c). Several states lie at each end, and the Kane energy is summed over those at one end. No transition at that point up to 3.0 eV higher has a mean Kane energy of 1 eV. But absorption is strong just above that gap, so the transition across the least direct gap doesn't describe the edge.", "The polarisations' onsets lie close together: their spread, from where one reaches 1 per μm to where all do, is 0.02 eV.", "Up to 9 eV, the mean ε₂, smoothed by 0.1 eV, has 5 peaks, of which the lowest in energy and the most prominent are 2.5 at 2.6 eV, 1.5 at 3.8 eV, 1.2 at 4.7 eV and 4.7 at 7.1 eV.", "The mean index rises by 0.1820 from 656 to 486 nm, for an Abbe number of 6.5, which doesn't count, since the crystal absorbs at or near those wavelengths.", "Sunlight (AM1.5G) offers 8.0 mA/cm² above the band gap of 2.36 eV, of which a film 500 nm thick on a mirror, with no reflection at its front, absorbs 7.3. With only the radiative loss of a perfect absorber with that gap, a film's efficiency would be 13.9%.", "The order of its spins splits polarisations that the given structure makes alike, so the spread of the onsets is unsure, and the birefringence may owe something to that order.", "The remaining notes are on the crystal's structure and ground state.", "The ground state's moments on plutonium are the spins alone, without the orbital moments that spin–orbit coupling brings. The real moments on plutonium, and their order, may be quite different, or they may vanish.", "The magnetic order is undecided, since the orders that were compared may have ended in different structures or states."]}, "run_times": {"this_property": ["HSE06 single point with band energies, 2 runs (18 atoms, 15 k-points, bands at 7 k-points, spin-polarised): 11 to 17 min each on 32 vCPUs (Intel Xeon).", "PBEsol+U single point, 2 runs (18 atoms, 4 k-points, spin-polarised): 19 s to 7.0 min each on 4 vCPUs (Intel Xeon).", "PBEsol+U search for the lowest filling of the orbitals (18 atoms, 4 k-points, spin-polarised, light settings): 4.0 min on 4 vCPUs (Intel Xeon).", "r²SCAN+rVV10 single point with independent-particle optics, 2 runs (18 atoms, 64 k-points, spin-polarised): 6.8 min (1 k-point for the optics, 63 empty bands) and 34 min (142 empty bands, k·p interpolation between the k-points) on 16 vCPUs (Intel Xeon).", "Together these used 27 vCPU-hours."]}}